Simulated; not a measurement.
{"formula": "MgMnRh2", "space_group": "P4/mmm", "property": "relaxed structure and formation energy", "method": {"name": "r²SCAN", "program": "dft", "known_error": "On magnetic metals in our tests, it missed measured formation enthalpies by 0.08 eV per atom and volumes by 2% on average. Its competing phases and elements may have used one too. Put on one zero, their energies agreed within 0.13 meV per atom in nine of ten, but about one magnetic run in fifty ended in another state."}, "notes": ["A learned potential took the relaxation's first steps, and DFT finished it. No distortion of lower symmetry was looked for, except any that an order of spins or orbitals brings, so the crystal may be unstable against one.", "The hull is built from a list of measured and predicted phases of these elements, in the same method. Most of those were relaxed by a learned potential and then loosely by DFT, which in a few left the potential's cell as it was.", "In our tests the cohesive energies of 22 transition metals missed by 0.4 eV per atom on average, and a compound carries its elements' errors in proportion.", "The states at the Fermi level are averaged over about 0.1 eV.", "The formation energy is relative to hcp Mg, antiferromagnetic δ-Mn (lower in r²SCAN than its usual form) and fcc Rh.", "r²SCAN can give a metal moments that are too large, or that the real one lacks, and can choose the wrong order."], "caution": "Some of these results are doubtful; see the notes after them.", "structure": {"cell": {"a": 4.311, "c": 3.054}, "sites": [["Mg", "1a", 0, 0, 0], ["Mn", "1c", 0.5, 0.5, 0], ["Rh", "2e", 0, 0.5, 0.5]], "relaxed_in": "r²SCAN", "before_relaxation": {"source": "a calculated one from the Open Quantum Materials Database", "space_group": "P4/mmm", "cell": {"a": 4.297, "c": 3.095}, "sites": [["Mg", "1a", 0, 0, 0], ["Mn", "1c", 0.5, 0.5, 0], ["Rh", "2e", 0, 0.5, 0.5]]}}, "values": {"formation_energy_eV_per_atom": -0.469, "energy_above_hull_meV_per_atom": 0, "cohesive_energy_eV_per_atom": 4.42, "band_gap_eV": 0.0, "states_at_fermi_level_per_eV_per_atom": 0.55, "unenhanced_sommerfeld_coefficient_mJ_per_K2_per_mol_of_atoms": 1.29, "density_g_per_cm3": 8.34, "volume_Å3_per_atom": 14.19, "magnetic_order": "antiferromagnetic", "kind_of_order_is_decided_in_this_method": true, "net_moment_μB_per_formula_unit": 0.0, "dimensions_of_bonding": 3, "is_polar": false, "nearest_neighbours_Å": {"Mg–Rh": 2.64, "Mn–Rh": 2.64}, "neighbours": {"Mg": "8 Rh at 2.64 Å, 4 Mn at 3.05 Å and 2 Mg at 3.05 Å", "Mn": "8 Rh at 2.64 Å, 4 Mg at 3.05 Å and 2 Mn at 3.05 Å", "Rh": "4 Mg at 2.64 Å, 4 Mn at 2.64 Å and 6 Rh at 3.05 Å"}, "lowest_mixture_of_other_formulas": [{"formula": "Mg2MnRh3", "space_group": "Cmmm", "share_of_atoms": 0.643, "formation_energy_eV_per_atom": -0.474, "structure_is_by_analogy": true}, {"formula": "MgMn4Rh5", "space_group": "P4/mmm", "share_of_atoms": 0.357, "formation_energy_eV_per_atom": -0.437, "structure_is_by_analogy": true}], "energy_above_that_mixture_meV_per_atom": -8}, "notes_on_the_results": {"notes": ["Another structure of this formula, one from the Materials Project in space group Fm-3m, lies 1 meV per atom below the crystal, which counts as a tie, and has nearly the same volume.", "The relaxed crystal is itself among the listed phases, one from OQMD."]}, "run_times": {"relaxation_and_ground_state": ["The learned potential PET-OMat, first guess at the structure, which DFT may not use (4 atoms): 12 s on 4 vCPUs (AMD EPYC).", "r²SCAN single point, 12 runs (spin-polarised): from 6 s (4 atoms, 160 k-points) to 31 s (16 atoms, 196 k-points, light settings) on 4 vCPUs (AMD EPYC), summing to 3.1 min.", "r²SCAN single point, 3 runs (spin-polarised): from 13 s (16 atoms, 256 k-points, light settings) to 45 s (16 atoms, 1,024 k-points) on 16 vCPUs (AMD EPYC), summing to 88 s.", "r²SCAN relaxation (4 atoms, 648 k-points, spin-polarised, 4 steps): 15 s on 4 vCPUs (AMD EPYC).", "r²SCAN relaxation, 4 runs (spin-polarised): from 14 s (8 atoms, 324 k-points, 4 steps) to 46 s (8 atoms, 2,048 k-points, 4 steps) on 16 vCPUs (AMD EPYC), summing to 1.8 min.", "r²SCAN single point with band energies (16 atoms, 1,024 k-points, bands at 168 k-points, spin-polarised): 61 s on 16 vCPUs (AMD EPYC).", "Together these used 82 vCPU-minutes."]}}